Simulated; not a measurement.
{"material": "amorphous Si₀.₆Hf₀.₄O₂ on InGaAs₂", "family": "amorphous insulators on silicon, germanium and other cubic channels", "design": {"channel": "InGaAs2", "host": "Si", "guest": "Hf", "share": 0.4, "nitrogen": 0}, "what": "one periodic stack of amorphous Si₀.₆Hf₀.₄O₂ and InGaAs₂(001), with two interfaces", "formula": "Ga24Hf20In24As40O112Si30", "method": "A stack is periodic, with two abrupt interfaces on InGaAs₂(001), and has no native oxide, interlayer, hydrogen or fixed charge. Both of the channel's faces end in Ga and In. The insulator has just enough extra anions to take the electrons of the faces' cut bonds. The channel is an unstrained, ordered cell of eight atoms, and not a random alloy. The insulator was melted and quenched between the faces by the learned potential PET-MAD, with every mass set to 25 u, under restraints that keep the channel whole, its back bonds free of anions, the anions apart and the film unpolarised. Then r²SCAN relaxed it for up to about eight steps at one k-point, with the channel's inner planes held, and lined up the two sides by the potentials at their atoms. The insulator's edges are medians over 6 cells of the glass alone, which PET-MAD quenched and r²SCAN relaxed. They are from PBE0 with 1/ε∞ of exact exchange, in one snapshot of PET-MAD's zero-point and 300 K vibrations. The channel's edges are HSE06's at r²SCAN's lattice, with the valence edge raised as spin–orbit coupling raises r²SCAN's. The code is our DFT code, but for the channel's lattice and spin–orbit shift and the glass's ε∞, which are VASP's.", "check_against_measurements": {"summary": "This method failed its check, against internal photoemission from one group on 12 channels and photoemission from seven groups on silicon. Between channels, a change in the insulator's conduction edge over the channel's valence edge was 0.68 eV off (root mean square), where 0.5 was allowed and predicting no change gives 0.70. A change of insulator was 0.69 eV off for electrons, against 0.64, and 0.87 for holes, against 0.92. Without silica, both were about twice as far off as predicting no change. Against internal photoemission, the conduction edges of insulators other than silica lay 0.5 eV too low on silicon, on average, and 0.5 eV too high on germanium. Barriers for holes were 0.7 eV too high on average, and Al₂O₃'s and HfO₂'s on silicon 0.9 to 2.3 eV too high. Nine of the alloy channels weren't compared, SiGe among them. The channel's gap, which the barrier for electrons subtracts, is unchecked, as are the density, the permittivity and the bonds.", "properties": {}}, "caveats": ["The potential feels no long-range field, and it sets where the ions near the interface end up, and so the interface's dipole. Melting eight pairs again in r²SCAN moved their mean barriers by up to 0.7 eV, and the standard errors leave that out.", "A stack has a gap if r²SCAN gives it over 0.3 eV at its one k-point. The others are averaged in, and the mean is unsound if they are the majority.", "By our own rule, a cell is partly crystallised if its cations' strongest Bragg peak is over half a perfect crystal's. Glassy ones have 0.15 to 0.4 of it, and some lie between.", "The hybrid's gaps of these glasses can miss those of real films by about 2 eV either way. Silica's is 9.9 eV against a measured 8.9 (Afanas'ev and Stesmans, 2000)."], "this_stack": {"electron_barrier_ev": 3.971, "hole_barrier_ev": 3.489, "r2scan_gap_at_one_k_point_ev": 0.98}, "mean_of_all_stacks": {"electron_barrier_ev": 3.613, "hole_barrier_ev": 3.847, "percent_with_a_gap": 100.0}, "partly_crystallised": false, "strongest_bragg_peak_of_the_cations": 0.187, "mean_atom_of_the_channel_faces": {"bonds_to_insulator_anions": 2.312, "bonds_to_insulator_cations": 0.188, "bonds_along_the_face": 0.0, "share_with_under_four_bonds": 0.062}, "largest_force_left_ev_angstrom": 0.061, "quench_ps": 13.8, "structure_from_learned_potential": {"lattice_angstrom": [[11.782, 0.0, 0.0], [0.0, 11.782, 0.0], [0.0, 0.0, 33.569]], "sites_fractional": [["Ga", 0.0171, 0.0397, 0.4311], ["In", 0.2524, 0.2441, 0.4224], ["Ga", 0.0157, 0.4852, 0.433], ["In", 0.2121, 0.7297, 0.4455], ["Ga", 0.5503, 0.0118, 0.4448], ["In", 0.7668, 0.3041, 0.4385], ["Ga", 0.4734, 0.4822, 0.4373], ["In", 0.7528, 0.6686, 0.4616], ["As", 0.1222, 0.3773, 0.3835], ["As", 0.4037, 0.1082, 0.3965], ["As", 0.1215, 0.8819, 0.3961], ["As", 0.3763, 0.6353, 0.3999], ["As", 0.6055, 0.3804, 0.3933], ["As", 0.8751, 0.1445, 0.3936], ["As", 0.6341, 0.8558, 0.4043], ["As", 0.8905, 0.6232, 0.3988], ["Ga", 0.9963, 0.2483, 0.3479], ["In", 0.257, 0.9997, 0.3507], ["Ga", 0.002, 0.7549, 0.3525], ["In", 0.262, 0.5137, 0.3486], ["Ga", 0.499, 0.2463, 0.3509], ["In", 0.7478, 0.9941, 0.3543], ["Ga", 0.5047, 0.7564, 0.3551], ["In", 0.7507, 0.5054, 0.3519], ["As", 0.1151, 0.125, 0.3071], ["As", 0.385, 0.375, 0.3071], ["As", 0.1151, 0.625, 0.3071], ["As", 0.385, 0.875, 0.3071], ["As", 0.6151, 0.125, 0.3071], ["As", 0.885, 0.375, 0.3071], ["As", 0.6151, 0.625, 0.3071], ["As", 0.885, 0.875, 0.3071], ["Ga", 0.0, 0.0, 0.2632], ["In", 0.25, 0.25, 0.2632], ["Ga", 0.0, 0.5, 0.2632], ["In", 0.25, 0.75, 0.2632], ["Ga", 0.5, 0.0, 0.2632], ["In", 0.75, 0.25, 0.2632], ["Ga", 0.5, 0.5, 0.2632], ["In", 0.75, 0.75, 0.2632], ["As", 0.1151, 0.375, 0.2194], ["As", 0.385, 0.125, 0.2194], ["As", 0.1151, 0.875, 0.2194], ["As", 0.385, 0.625, 0.2194], ["As", 0.6151, 0.375, 0.2194], ["As", 0.885, 0.125, 0.2194], ["As", 0.6151, 0.875, 0.2194], ["As", 0.885, 0.625, 0.2194], ["Ga", 0.0, 0.25, 0.1755], ["In", 0.25, 0.0, 0.1755], ["Ga", 0.0, 0.75, 0.1755], ["In", 0.25, 0.5, 0.1755], ["Ga", 0.5, 0.25, 0.1755], ["In", 0.75, 0.0, 0.1755], ["Ga", 0.5, 0.75, 0.1755], ["In", 0.75, 0.5, 0.1755], ["As", 0.1151, 0.125, 0.1316], ["As", 0.385, 0.375, 0.1316], ["As", 0.1151, 0.625, 0.1316], ["As", 0.385, 0.875, 0.1316], ["As", 0.6151, 0.125, 0.1316], ["As", 0.885, 0.375, 0.1316], ["As", 0.6151, 0.625, 0.1316], ["As", 0.885, 0.875, 0.1316], ["Ga", 0.9968, 0.0005, 0.0884], ["In", 0.2466, 0.255, 0.0895], ["Ga", 0.9932, 0.5019, 0.0853], ["In", 0.2541, 0.7424, 0.0896], ["Ga", 0.5047, 0.0009, 0.0911], ["In", 0.7454, 0.2551, 0.0834], ["Ga", 0.4975, 0.5052, 0.0873], ["In", 0.7565, 0.7416, 0.0868], ["As", 0.1194, 0.375, 0.0424], ["As", 0.3895, 0.1281, 0.0498], ["As", 0.1059, 0.857, 0.0494], ["As", 0.3746, 0.6212, 0.0402], ["As", 0.6049, 0.389, 0.0413], ["As", 0.8896, 0.1188, 0.0389], ["As", 0.621, 0.8839, 0.0484], ["As", 0.8675, 0.6057, 0.0391], ["Ga", 0.0424, 0.2174, 0.0007], ["In", 0.2526, 0.9882, 0.0204], ["Ga", 0.9989, 0.7277, 0.003], ["In", 0.2434, 0.4943, 0.9912], ["Ga", 0.4653, 0.2754, 0.0046], ["In", 0.7845, 0.9551, 0.9995], ["Ga", 0.5085, 0.7524, 0.0094], ["In", 0.7149, 0.4863, 0.9805], ["Hf", 0.1859, 0.0797, 0.642], ["O", 0.9047, 0.3384, 0.7262], ["Si", 0.2584, 0.6798, 0.7052], ["Si", 0.0816, 0.8491, 0.6743], ["O", 0.6782, 0.8137, 0.8129], ["Hf", 0.872, 0.8694, 0.917], ["O", 0.0226, 0.6952, 0.5603], ["O", 0.1317, 0.1778, 0.6842], ["Si", 0.4327, 0.56, 0.5248], ["Si", 0.7699, 0.6664, 0.6572], ["O", 0.6225, 0.6663, 0.9874], ["Hf", 0.5068, 0.9862, 0.5494], ["Si", 0.4072, 0.9643, 0.8387], ["O", 0.6278, 0.108, 0.5377], ["Hf", 0.3483, 0.6125, 0.8874], ["O", 0.9009, 0.1192, 0.7445], ["O", 0.6376, 0.1405, 0.4573], ["O", 0.5313, 0.8324, 0.7551], ["O", 0.1274, 0.7339, 0.6988], ["O", 0.8276, 0.9238, 0.5986], ["Si", 0.4865, 0.0569, 0.652], ["O", 0.242, 0.5032, 0.9249], ["O", 0.3549, 0.3476, 0.9722], ["O", 0.7106, 0.2798, 0.6348], ["Si", 0.2922, 0.3809, 0.4974], ["O", 0.7142, 0.5419, 0.6624], ["Hf", 0.0492, 0.3156, 0.6864], ["O", 0.218, 0.7343, 0.5087], ["Si", 0.8229, 0.2728, 0.6077], ["Hf", 0.5136, 0.7737, 0.7018], ["O", 0.6893, 0.9875, 0.7618], ["O", 0.4121, 0.3079, 0.6029], ["O", 0.0431, 0.8123, 0.6293], ["O", 0.8613, 0.6835, 0.8281], ["O", 0.2503, 0.2873, 0.8613], ["O", 0.0454, 0.2816, 0.9519], ["O", 0.505, 0.9569, 0.4914], ["O", 0.1221, 0.0876, 0.8492], ["O", 0.3076, 0.5054, 0.6085], ["O", 0.2095, 0.2121, 0.5924], ["Si", 0.9833, 0.4258, 0.759], ["Hf", 0.6316, 0.7322, 0.9324], ["O", 0.2906, 0.7465, 0.9201], ["Hf", 0.7668, 0.7685, 0.561], ["O", 0.8226, 0.1403, 0.8494], ["O", 0.1639, 0.3568, 0.4823], ["O", 0.1452, 0.0935, 0.9824], ["O", 0.225, 0.7467, 0.5849], ["O", 0.7332, 0.2064, 0.7067], ["Si", 0.5874, 0.5055, 0.6764], ["O", 0.4756, 0.8259, 0.9571], ["Hf", 0.6137, 0.4948, 0.8846], ["Si", 0.0525, 0.2708, 0.484], ["Si", 0.9182, 0.0285, 0.5896], ["O", 0.1191, 0.4504, 0.5608], ["Hf", 0.8317, 0.3034, 0.8324], ["O", 0.6541, 0.6101, 0.8439], ["O", 0.828, 0.3691, 0.5732], ["O", 0.8731, 0.6834, 0.6868], ["O", 0.1092, 0.6032, 0.6258], ["O", 0.7697, 0.9839, 0.6759], ["O", 0.853, 0.3792, 0.9724], ["O", 0.708, 0.3863, 0.8558], ["O", 0.5619, 0.1899, 0.9749], ["O", 0.9489, 0.5549, 0.7534], ["O", 0.3017, 0.5119, 0.5127], ["O", 0.4712, 0.2371, 0.9055], ["Si", 0.6421, 0.2588, 0.6768], ["Hf", 0.8314, 0.9687, 0.7303], ["Hf", 0.0107, 0.7408, 0.8425], ["O", 0.4347, 0.457, 0.8832], ["Si", 0.3407, 0.2253, 0.5732], ["Si", 0.4299, 0.4445, 0.6028], ["O", 0.7555, 0.4814, 0.4634], ["O", 0.9545, 0.911, 0.86], ["O", 0.5123, 0.491, 0.6362], ["O", 0.5099, 0.5495, 0.4854], ["O", 0.5401, 0.169, 0.6727], ["Hf", 0.0961, 0.5819, 0.5239], ["O", 0.8154, 0.0719, 0.4948], ["O", 0.3383, 0.8909, 0.8064], ["O", 0.6851, 0.1638, 0.912], ["O", 0.0764, 0.7417, 0.7863], ["Si", 0.0824, 0.9633, 0.8655], ["O", 0.1405, 0.3937, 0.6432], ["O", 0.9643, 0.3749, 0.8028], ["Hf", 0.961, 0.7188, 0.7373], ["O", 0.744, 0.2839, 0.5012], ["O", 0.9468, 0.2977, 0.6314], ["O", 0.3954, 0.109, 0.5622], ["O", 0.8522, 0.8212, 0.7588], ["O", 0.6195, 0.3778, 0.9348], ["O", 0.0974, 0.9726, 0.9145], ["Si", 0.2398, 0.1523, 0.8624], ["Si", 0.5877, 0.2421, 0.9314], ["O", 0.6266, 0.8488, 0.5735], ["O", 0.0248, 0.2479, 0.5301], ["O", 0.1064, 0.5873, 0.4619], ["O", 0.3596, 0.8924, 0.5504], ["O", 0.1008, 0.1621, 0.4576], ["O", 0.712, 0.5786, 0.9257], ["Si", 0.0969, 0.7188, 0.6001], ["O", 0.7603, 0.2717, 0.7813], ["Si", 0.3042, 0.7721, 0.546], ["O", 0.7381, 0.6268, 0.5257], ["Si", 0.3682, 0.8565, 0.9277], ["Hf", 0.6795, 0.919, 0.6343], ["O", 0.3669, 0.368, 0.4567], ["O", 0.5373, 0.6038, 0.7043], ["O", 0.963, 0.9947, 0.5454], ["Si", 0.8217, 0.2304, 0.7419], ["O", 0.9459, 0.518, 0.513], ["Hf", 0.2495, 0.7522, 0.8033], ["O", 0.3513, 0.6553, 0.8329], ["O", 0.9824, 0.8867, 0.7038], ["O", 0.5954, 0.3779, 0.6944], ["Si", 0.8935, 0.9626, 0.5053], ["Si", 0.7013, 0.149, 0.5013], ["O", 0.5329, 0.9755, 0.8202], ["Hf", 0.0689, 0.3113, 0.5834], ["O", 0.2468, 0.139, 0.9123], ["O", 0.801, 0.6868, 0.6107], ["O", 0.29, 0.9528, 0.9538], ["O", 0.3546, 0.7565, 0.6844], ["O", 0.8686, 0.0418, 0.9217], ["O", 0.1537, 0.8585, 0.8478], ["O", 0.2819, 0.6782, 0.7518], ["O", 0.7457, 0.7807, 0.8853], ["O", 0.5051, 0.654, 0.9035], ["O", 0.9584, 0.3464, 0.4592], ["O", 0.3232, 0.2937, 0.5313], ["Si", 0.8139, 0.1454, 0.8971], ["O", 0.9803, 0.9408, 0.4696], ["O", 0.408, 0.9125, 0.8853], ["Si", 0.9365, 0.3532, 0.9362], ["O", 0.563, 0.0325, 0.6116], ["O", 0.1, 0.3978, 0.7342], ["O", 0.4819, 0.4774, 0.5592], ["O", 0.72, 0.8769, 0.949], ["O", 0.8801, 0.2713, 0.9013], ["O", 0.1005, 0.6329, 0.9755], ["O", 0.8415, 0.1456, 0.5898], ["O", 0.3457, 0.0878, 0.8426], ["O", 0.2523, 0.5558, 0.6835], ["O", 0.411, 0.6829, 0.5429], ["Hf", 0.08, 0.5945, 0.9169], ["Hf", 0.796, 0.4584, 0.5213], ["Si", 0.2057, 0.5165, 0.6405], ["O", 0.3546, 0.0779, 0.6448], ["O", 0.8214, 0.8453, 0.5108], ["Si", 0.7337, 0.7188, 0.8402], ["O", 0.1346, 0.6304, 0.8613], ["O", 0.1835, 0.936, 0.6699], ["O", 0.9795, 0.4655, 0.9124], ["O", 0.9761, 0.7277, 0.9055], ["Hf", 0.3414, 0.3386, 0.9094], ["O", 0.0317, 0.057, 0.6149], ["Si", 0.1884, 0.0441, 0.94], ["O", 0.5253, 0.9362, 0.6737], ["O", 0.9245, 0.8437, 0.9749], ["O", 0.6649, 0.7641, 0.6643], ["Si", 0.6082, 0.9048, 0.787]]}, "structure_after_r2scan": {"lattice_angstrom": [[11.782, 0.0, 0.0], [0.0, 11.782, 0.0], [0.0, 0.0, 33.569]], "sites_fractional": [["Ga", 0.0179, 0.0412, 0.431], ["In", 0.2506, 0.2429, 0.4218], ["Ga", 0.0116, 0.4882, 0.4331], ["In", 0.2079, 0.7341, 0.4445], ["Ga", 0.549, 0.0086, 0.4444], ["In", 0.7624, 0.3029, 0.4373], ["Ga", 0.4689, 0.4845, 0.4346], ["In", 0.7343, 0.6628, 0.458], ["As", 0.1193, 0.3769, 0.384], ["As", 0.4038, 0.1091, 0.3964], ["As", 0.118, 0.8831, 0.3947], ["As", 0.3724, 0.639, 0.3988], ["As", 0.6021, 0.3796, 0.3921], ["As", 0.8749, 0.1452, 0.3936], ["As", 0.6314, 0.8503, 0.4041], ["As", 0.8859, 0.6249, 0.3987], ["Ga", 0.9961, 0.2476, 0.3476], ["In", 0.2569, 0.9999, 0.3507], ["Ga", 0.9997, 0.7533, 0.3521], ["In", 0.2599, 0.5119, 0.3489], ["Ga", 0.4976, 0.246, 0.3502], ["In", 0.7483, 0.9928, 0.3549], ["Ga", 0.5034, 0.7547, 0.3541], ["In", 0.7503, 0.5043, 0.3517], ["As", 0.1151, 0.125, 0.3071], ["As", 0.385, 0.375, 0.3071], ["As", 0.1151, 0.625, 0.3071], ["As", 0.385, 0.875, 0.3071], ["As", 0.6151, 0.125, 0.3071], ["As", 0.885, 0.375, 0.3071], ["As", 0.6151, 0.625, 0.3071], ["As", 0.885, 0.875, 0.3071], ["Ga", 0.0, 0.0, 0.2632], ["In", 0.25, 0.25, 0.2632], ["Ga", 0.0, 0.5, 0.2632], ["In", 0.25, 0.75, 0.2632], ["Ga", 0.5, 0.0, 0.2632], ["In", 0.75, 0.25, 0.2632], ["Ga", 0.5, 0.5, 0.2632], ["In", 0.75, 0.75, 0.2632], ["As", 0.1151, 0.375, 0.2194], ["As", 0.385, 0.125, 0.2194], ["As", 0.1151, 0.875, 0.2194], ["As", 0.385, 0.625, 0.2194], ["As", 0.6151, 0.375, 0.2194], ["As", 0.885, 0.125, 0.2194], ["As", 0.6151, 0.875, 0.2194], ["As", 0.885, 0.625, 0.2194], ["Ga", 0.0, 0.25, 0.1755], ["In", 0.25, 0.0, 0.1755], ["Ga", 0.0, 0.75, 0.1755], ["In", 0.25, 0.5, 0.1755], ["Ga", 0.5, 0.25, 0.1755], ["In", 0.75, 0.0, 0.1755], ["Ga", 0.5, 0.75, 0.1755], ["In", 0.75, 0.5, 0.1755], ["As", 0.1151, 0.125, 0.1316], ["As", 0.385, 0.375, 0.1316], ["As", 0.1151, 0.625, 0.1316], ["As", 0.385, 0.875, 0.1316], ["As", 0.6151, 0.125, 0.1316], ["As", 0.885, 0.375, 0.1316], ["As", 0.6151, 0.625, 0.1316], ["As", 0.885, 0.875, 0.1316], ["Ga", 0.9976, 0.9999, 0.0881], ["In", 0.2459, 0.2554, 0.0892], ["Ga", 0.9936, 0.5009, 0.0849], ["In", 0.2545, 0.7418, 0.0894], ["Ga", 0.5048, 0.0006, 0.0907], ["In", 0.7474, 0.2531, 0.0831], ["Ga", 0.4983, 0.5043, 0.0871], ["In", 0.7556, 0.7416, 0.0861], ["As", 0.1171, 0.3729, 0.0416], ["As", 0.3891, 0.1277, 0.0497], ["As", 0.1059, 0.8561, 0.0494], ["As", 0.3751, 0.6193, 0.0402], ["As", 0.6069, 0.3869, 0.0417], ["As", 0.8896, 0.1165, 0.0386], ["As", 0.6207, 0.8841, 0.0473], ["As", 0.8673, 0.604, 0.0385], ["Ga", 0.0424, 0.2129, 0.0002], ["In", 0.2545, 0.9852, 0.0202], ["Ga", 0.0002, 0.7287, 0.003], ["In", 0.2442, 0.4919, 0.9915], ["Ga", 0.4661, 0.2732, 0.0047], ["In", 0.7843, 0.9544, 0.9984], ["Ga", 0.5098, 0.7494, 0.0091], ["In", 0.7144, 0.4828, 0.9799], ["Hf", 0.186, 0.0812, 0.6406], ["O", 0.8988, 0.3346, 0.7243], ["Si", 0.2594, 0.6798, 0.7043], ["Si", 0.0832, 0.8511, 0.6745], ["O", 0.6776, 0.8073, 0.8117], ["Hf", 0.8713, 0.8654, 0.9166], ["O", 0.0195, 0.6984, 0.5602], ["O", 0.1341, 0.1848, 0.6816], ["Si", 0.4303, 0.568, 0.5211], ["Si", 0.7718, 0.6669, 0.6556], ["O", 0.6213, 0.6611, 0.9868], ["Hf", 0.5071, 0.9856, 0.5478], ["Si", 0.4077, 0.9573, 0.8382], ["O", 0.6381, 0.0942, 0.5352], ["Hf", 0.3463, 0.6067, 0.8875], ["O", 0.8965, 0.1153, 0.7427], ["O", 0.6423, 0.1327, 0.4557], ["O", 0.5318, 0.8267, 0.7536], ["O", 0.1289, 0.7354, 0.6985], ["O", 0.828, 0.9267, 0.5972], ["Si", 0.4863, 0.0541, 0.6494], ["O", 0.2401, 0.4992, 0.9257], ["O", 0.3548, 0.3449, 0.9729], ["O", 0.7092, 0.2805, 0.6324], ["Si", 0.2872, 0.3878, 0.4951], ["O", 0.718, 0.5418, 0.6617], ["Hf", 0.0468, 0.3189, 0.6842], ["O", 0.213, 0.7431, 0.5074], ["Si", 0.822, 0.2756, 0.6054], ["Hf", 0.5139, 0.7723, 0.6998], ["O", 0.689, 0.9818, 0.7607], ["O", 0.413, 0.3138, 0.5995], ["O", 0.0478, 0.8158, 0.629], ["O", 0.8608, 0.6785, 0.8283], ["O", 0.2507, 0.2813, 0.8612], ["O", 0.044, 0.2764, 0.9515], ["O", 0.4984, 0.9527, 0.4901], ["O", 0.1215, 0.0825, 0.8489], ["O", 0.3105, 0.5109, 0.6081], ["O", 0.2122, 0.2133, 0.5906], ["Si", 0.9738, 0.4226, 0.7572], ["Hf", 0.6303, 0.7276, 0.9315], ["O", 0.2909, 0.7421, 0.9202], ["Hf", 0.7667, 0.7688, 0.5581], ["O", 0.8196, 0.1358, 0.849], ["O", 0.1579, 0.3661, 0.4807], ["O", 0.1452, 0.0881, 0.982], ["O", 0.2248, 0.7436, 0.5831], ["O", 0.7296, 0.2034, 0.7038], ["Si", 0.5892, 0.505, 0.6733], ["O", 0.4767, 0.8219, 0.9567], ["Hf", 0.6103, 0.4892, 0.8842], ["Si", 0.0497, 0.2757, 0.4832], ["Si", 0.9189, 0.0307, 0.5887], ["O", 0.1193, 0.456, 0.5596], ["Hf", 0.8226, 0.2968, 0.8302], ["O", 0.6526, 0.606, 0.8445], ["O", 0.8217, 0.3717, 0.5709], ["O", 0.8781, 0.6835, 0.6839], ["O", 0.1093, 0.6058, 0.6255], ["O", 0.7677, 0.9785, 0.6746], ["O", 0.851, 0.3727, 0.9728], ["O", 0.7007, 0.379, 0.8546], ["O", 0.5654, 0.1879, 0.9762], ["O", 0.9376, 0.5514, 0.7516], ["O", 0.2992, 0.5194, 0.5096], ["O", 0.4691, 0.2313, 0.9072], ["Si", 0.6394, 0.2577, 0.6738], ["Hf", 0.83, 0.963, 0.7287], ["Hf", 0.0105, 0.7355, 0.8423], ["O", 0.4323, 0.4514, 0.8837], ["Si", 0.3415, 0.2297, 0.5702], ["Si", 0.4316, 0.4501, 0.5997], ["O", 0.7474, 0.4801, 0.4617], ["O", 0.9541, 0.9064, 0.8597], ["O", 0.5221, 0.4921, 0.6312], ["O", 0.5083, 0.557, 0.4818], ["O", 0.5371, 0.1682, 0.6697], ["Hf", 0.0938, 0.5875, 0.5227], ["O", 0.8282, 0.0779, 0.4923], ["O", 0.3392, 0.8812, 0.8067], ["O", 0.6844, 0.1604, 0.9123], ["O", 0.0745, 0.7325, 0.7861], ["Si", 0.0824, 0.958, 0.865], ["O", 0.1413, 0.3964, 0.6414], ["O", 0.9544, 0.3719, 0.8011], ["Hf", 0.9608, 0.7144, 0.7362], ["O", 0.7408, 0.2818, 0.4997], ["O", 0.9456, 0.3035, 0.629], ["O", 0.404, 0.1183, 0.5577], ["O", 0.8491, 0.8138, 0.7569], ["O", 0.6181, 0.3742, 0.9349], ["O", 0.0984, 0.9657, 0.914], ["Si", 0.2402, 0.1463, 0.862], ["Si", 0.5876, 0.2381, 0.9321], ["O", 0.626, 0.8462, 0.5715], ["O", 0.026, 0.2527, 0.5296], ["O", 0.1036, 0.593, 0.4606], ["O", 0.3553, 0.8985, 0.5517], ["O", 0.0994, 0.1674, 0.457], ["O", 0.7109, 0.5741, 0.9249], ["Si", 0.0967, 0.7205, 0.5994], ["O", 0.7533, 0.2645, 0.779], ["Si", 0.3012, 0.7782, 0.5444], ["O", 0.7352, 0.6281, 0.523], ["Si", 0.3692, 0.8519, 0.9273], ["Hf", 0.6801, 0.9151, 0.632], ["O", 0.3626, 0.3713, 0.4548], ["O", 0.5345, 0.6021, 0.7007], ["O", 0.9679, 0.9977, 0.5451], ["Si", 0.8165, 0.2256, 0.7394], ["O", 0.9448, 0.5223, 0.5112], ["Hf", 0.249, 0.744, 0.803], ["O", 0.3498, 0.6472, 0.8328], ["O", 0.9829, 0.8866, 0.7038], ["O", 0.5931, 0.3771, 0.6914], ["Si", 0.9004, 0.9657, 0.5047], ["Si", 0.7077, 0.1447, 0.4993], ["O", 0.5328, 0.9691, 0.8191], ["Hf", 0.0727, 0.3161, 0.5824], ["O", 0.2467, 0.1329, 0.912], ["O", 0.7983, 0.6908, 0.609], ["O", 0.2912, 0.9478, 0.9536], ["O", 0.3539, 0.7569, 0.6829], ["O", 0.8672, 0.0387, 0.9215], ["O", 0.1529, 0.8531, 0.847], ["O", 0.2835, 0.6759, 0.7509], ["O", 0.7443, 0.7775, 0.8846], ["O", 0.503, 0.649, 0.9033], ["O", 0.9522, 0.3489, 0.4593], ["O", 0.316, 0.3003, 0.5292], ["Si", 0.8127, 0.1427, 0.8968], ["O", 0.9901, 0.9409, 0.47], ["O", 0.4098, 0.9068, 0.885], ["Si", 0.9345, 0.3485, 0.9362], ["O", 0.5647, 0.0305, 0.6096], ["O", 0.0924, 0.3979, 0.7331], ["O", 0.4783, 0.4859, 0.5557], ["O", 0.7203, 0.8706, 0.9491], ["O", 0.8779, 0.2686, 0.901], ["O", 0.1004, 0.6322, 0.976], ["O", 0.8431, 0.1482, 0.5883], ["O", 0.345, 0.0801, 0.8423], ["O", 0.2514, 0.5554, 0.683], ["O", 0.4097, 0.692, 0.5384], ["Hf", 0.0786, 0.5917, 0.9177], ["Hf", 0.7956, 0.4592, 0.5189], ["Si", 0.2068, 0.519, 0.6394], ["O", 0.3549, 0.0741, 0.6408], ["O", 0.8228, 0.8533, 0.5104], ["Si", 0.7329, 0.7141, 0.8399], ["O", 0.1344, 0.6262, 0.862], ["O", 0.1822, 0.942, 0.6712], ["O", 0.978, 0.4629, 0.9141], ["O", 0.9746, 0.724, 0.9058], ["Hf", 0.3398, 0.3326, 0.9098], ["O", 0.0311, 0.0584, 0.6151], ["Si", 0.1888, 0.0378, 0.9397], ["O", 0.5237, 0.9339, 0.6715], ["O", 0.9248, 0.844, 0.9751], ["O", 0.6661, 0.7623, 0.6638], ["Si", 0.6079, 0.8987, 0.7858]]}, "definitions": "The barrier for holes is the channel's valence edge less the insulator's, and that for electrons is the insulator's conduction edge less the channel's. By our own rule, the glass's valence edge passes over one filled level for every 20 anions, which in oxides usually puts it 0.2 to 0.7 eV under the highest, and with nitrogen can put it further. Its conduction edge passes over up to as many empty levels that are spread over fewer than ten atoms.", "run_times": ["r²SCAN and HSE06 on the channel's crystal in our DFT code (8 atoms): 279 s on 16 vCPUs (AMD EPYC).", "melt, quench and vibrations of the glass with PET-MAD, 6 runs (105 atoms): 2,410 to 2,754 s each on 4 vCPUs (AMD EPYC).", "r²SCAN relaxation of the glass in our DFT code, 6 runs (105 atoms): 123 to 707 s each on 16 vCPUs (AMD EPYC, Intel Xeon).", "levels of the glass in our DFT code, once with HSE06 and twice with dielectric-dependent PBE0, 6 runs (105 atoms): 325 to 522 s each on 16 vCPUs (AMD EPYC).", "melt and quench of the insulator on the channel with PET-MAD, 10 runs (250 atoms): 879 to 1,473 s each on 16 vCPUs (AMD EPYC, Intel Xeon).", "r²SCAN relaxation of the stack in our DFT code, 10 runs (250 atoms): 295 to 1,118 s each on 16 vCPUs (AMD EPYC, Intel Xeon)."]}